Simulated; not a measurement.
{"series": "Ions by the loss of I from SnMeₙI, in the gas", "what_changes": "the number of Me ligands, n", "about": "These values are gathered from the members' own records, and the series may have further members that aren't given here. A pair of members is compared in the methods that have both. The methods disagree on it if two put it in opposite orders, each by more than any stated margin, and it's otherwise too close to tell if one is within that margin. Signs are counted likewise. A percentage is null where the mean size is within the margin. Agreement between methods doesn't show that they're right.", "quantities": [{"quantity": "the threshold at 0 K of dissociative attachment, with the electron on what is lost, in eV", "methods_and_checks": ["A threshold is the least energy that an electron has to bring for the parts at rest, with no barrier or resonance calculated, and a negative one means that the step gives out energy. Single points in PySCF, in a triple-zeta basis with diffuse functions (quadruple zeta for CCSD(T)), on ωB97X-D3(BJ) structures, with a shared spin–orbit shift and, unless the value is vertical, zero-point energy. A member may never have been made. Each ion has the lowest form that any start reached. Other isomers weren't searched for, and may lie lower. Thresholds of attachment aren't checked against measurements."], "members": [{"member": "e⁻ + SnI → Sn + I⁻", "note": "One determinant may give only part of the spin–orbit lowering of the free Sn, so thresholds that produce it may be too high.", "ωB97M-V": -0.26, "PBE0-D3(BJ)": -0.13, "r²SCAN-D4": -0.15, "B2GP-PLYP-D3(BJ)": -0.09, "CCSD(T)": -0.27}, {"member": "e⁻ + SnMeI → SnMe + I⁻", "ωB97M-V": -0.22, "PBE0-D3(BJ)": -0.12, "r²SCAN-D4": -0.17, "B2GP-PLYP-D3(BJ)": -0.04, "CCSD(T)": -0.19}, {"member": "e⁻ + SnMe2I → SnMe2 + I⁻", "ωB97M-V": -1.17, "PBE0-D3(BJ)": -1.0, "r²SCAN-D4": -0.98, "B2GP-PLYP-D3(BJ)": -1.05, "CCSD(T)": -1.19}, {"member": "e⁻ + SnMe3I → SnMe3 + I⁻", "ωB97M-V": 0.07, "PBE0-D3(BJ)": 0.11, "r²SCAN-D4": 0.0, "B2GP-PLYP-D3(BJ)": 0.2, "CCSD(T)": 0.1}], "agreement": {"margin": 0.05, "all methods": {"on_each_member's_sign": {"agree": 2, "disagree": 0, "too_close_to_tell": 2}, "on_each_pair's_order": {"agree": 5, "disagree": 0, "too_close_to_tell": 1}}, "PBE0-D3(BJ) against ωB97M-V": {"on_each_member's_sign": {"agree": 4, "disagree": 0}, "on_each_pair's_order": {"agree": 5, "disagree": 0, "too_close_to_tell": 1}, "mean_difference": 0.11, "mean_absolute_difference_as_percent_of_the_mean_size": 25.6, "mean_absolute_difference_in_changes_between_members_as_percent_of_their_mean_size": 11.2}, "r²SCAN-D4 against ωB97M-V": {"on_each_member's_sign": {"agree": 3, "disagree": 0, "too_close_to_tell": 1}, "on_each_pair's_order": {"agree": 5, "disagree": 0, "too_close_to_tell": 1}, "mean_difference": 0.07, "mean_absolute_difference_as_percent_of_the_mean_size": 24.4, "mean_absolute_difference_in_changes_between_members_as_percent_of_their_mean_size": 22.3}, "B2GP-PLYP-D3(BJ) against ωB97M-V": {"on_each_member's_sign": {"agree": 3, "disagree": 0, "too_close_to_tell": 1}, "on_each_pair's_order": {"agree": 5, "disagree": 0, "too_close_to_tell": 1}, "mean_difference": 0.15, "mean_absolute_difference_as_percent_of_the_mean_size": 34.9, "mean_absolute_difference_in_changes_between_members_as_percent_of_their_mean_size": 5.9}, "CCSD(T) against ωB97M-V": {"on_each_member's_sign": {"agree": 4, "disagree": 0}, "on_each_pair's_order": {"agree": 5, "disagree": 0, "too_close_to_tell": 1}, "mean_difference": 0.0075, "mean_absolute_difference_as_percent_of_the_mean_size": 5.2, "mean_absolute_difference_in_changes_between_members_as_percent_of_their_mean_size": 5.1}}}, {"quantity": "the threshold at 0 K of dissociative ionisation, in eV", "methods_and_checks": ["A threshold is the least energy that an electron has to bring for the parts at rest, with no barrier or resonance calculated, and a negative one means that the step gives out energy. Single points in PySCF, in a triple-zeta basis with diffuse functions (quadruple zeta for CCSD(T)), on ωB97X-D3(BJ) structures, with a shared spin–orbit shift and, unless the value is vertical, zero-point energy. A member may never have been made. Each ion has the lowest form that any start reached. Other isomers weren't searched for, and may lie lower. The check that follows covers only the members that are marked as within it. On 16 measured thresholds of dissociative ionisation (of halomethanes, three hydrides and three carbonyls), ωB97M-V is off by a mean of 0.25 eV (2.1%), which passes the limit of 3% that was set beforehand, as do its trends."], "members": [{"member": "e⁻ + SnI → Sn⁺ + I + 2 e⁻", "ωB97M-V": 9.7, "PBE0-D3(BJ)": 9.99, "r²SCAN-D4": 10.11, "B2GP-PLYP-D3(BJ)": 9.89, "CCSD(T)": 9.8}, {"member": "e⁻ + SnMeI → SnMe⁺ + I + 2 e⁻", "ωB97M-V": 9.43, "PBE0-D3(BJ)": 9.63, "r²SCAN-D4": 9.71, "B2GP-PLYP-D3(BJ)": 9.59, "CCSD(T)": 9.52}, {"member": "e⁻ + SnMe2I → SnMe2⁺ + I + 2 e⁻", "ωB97M-V": 9.41, "PBE0-D3(BJ)": 9.54, "r²SCAN-D4": 9.58, "B2GP-PLYP-D3(BJ)": 9.52, "CCSD(T)": 9.51}, {"member": "e⁻ + SnMe3I → SnMe3⁺ + I + 2 e⁻", "ωB97M-V": 9.3, "PBE0-D3(BJ)": 9.37, "r²SCAN-D4": 9.41, "B2GP-PLYP-D3(BJ)": 9.4, "CCSD(T)": 9.4}], "agreement": {"margin": 0.05, "all methods": {"on_each_member's_sign": {"agree": 4, "disagree": 0}, "on_each_pair's_order": {"agree": 5, "disagree": 0, "too_close_to_tell": 1}}, "PBE0-D3(BJ) against ωB97M-V": {"on_each_member's_sign": {"agree": 4, "disagree": 0}, "on_each_pair's_order": {"agree": 5, "disagree": 0, "too_close_to_tell": 1}, "mean_difference": 0.172, "mean_absolute_difference_as_percent_of_the_mean_size": 1.8, "mean_absolute_difference_in_changes_between_members_as_percent_of_their_mean_size": 59.8}, "r²SCAN-D4 against ωB97M-V": {"on_each_member's_sign": {"agree": 4, "disagree": 0}, "on_each_pair's_order": {"agree": 5, "disagree": 0, "too_close_to_tell": 1}, "mean_difference": 0.243, "mean_absolute_difference_as_percent_of_the_mean_size": 2.6, "mean_absolute_difference_in_changes_between_members_as_percent_of_their_mean_size": 82.8}, "B2GP-PLYP-D3(BJ) against ωB97M-V": {"on_each_member's_sign": {"agree": 4, "disagree": 0}, "on_each_pair's_order": {"agree": 5, "disagree": 0, "too_close_to_tell": 1}, "mean_difference": 0.14, "mean_absolute_difference_as_percent_of_the_mean_size": 1.5, "mean_absolute_difference_in_changes_between_members_as_percent_of_their_mean_size": 26.2}, "CCSD(T) against ωB97M-V": {"on_each_member's_sign": {"agree": 4, "disagree": 0}, "on_each_pair's_order": {"agree": 5, "disagree": 0, "too_close_to_tell": 1}, "mean_difference": 0.0975, "mean_absolute_difference_as_percent_of_the_mean_size": 1.0, "mean_absolute_difference_in_changes_between_members_as_percent_of_their_mean_size": 2.5}}}, {"quantity": "the threshold at 0 K of dissociative attachment, with the electron on what remains, in eV", "methods_and_checks": ["A threshold is the least energy that an electron has to bring for the parts at rest, with no barrier or resonance calculated, and a negative one means that the step gives out energy. Single points in PySCF, in a triple-zeta basis with diffuse functions (quadruple zeta for CCSD(T)), on ωB97X-D3(BJ) structures, with a shared spin–orbit shift and, unless the value is vertical, zero-point energy. A member may never have been made. Each ion has the lowest form that any start reached. Other isomers weren't searched for, and may lie lower. Thresholds of attachment aren't checked against measurements."], "members": [{"member": "e⁻ + SnI → Sn⁻ + I", "ωB97M-V": 1.55, "PBE0-D3(BJ)": 1.58, "r²SCAN-D4": 1.5, "B2GP-PLYP-D3(BJ)": 1.71, "CCSD(T)": 1.43}, {"member": "e⁻ + SnMeI → SnMe⁻ + I", "ωB97M-V": 1.88, "PBE0-D3(BJ)": 1.92, "r²SCAN-D4": 1.8, "B2GP-PLYP-D3(BJ)": 2.03, "CCSD(T)": 1.82}, {"member": "e⁻ + SnMe2I → SnMe2⁻ + I", "ωB97M-V": 1.04, "PBE0-D3(BJ)": 1.19, "r²SCAN-D4": 1.14, "B2GP-PLYP-D3(BJ)": 1.15, "CCSD(T)": 0.99}, {"member": "e⁻ + SnMe3I → SnMe3⁻ + I", "ωB97M-V": 1.43, "PBE0-D3(BJ)": 1.61, "r²SCAN-D4": 1.49, "B2GP-PLYP-D3(BJ)": 1.55, "CCSD(T)": 1.41}], "agreement": {"margin": 0.05, "all methods": {"on_each_member's_sign": {"agree": 4, "disagree": 0}, "on_each_pair's_order": {"agree": 5, "disagree": 0, "too_close_to_tell": 1}}, "PBE0-D3(BJ) against ωB97M-V": {"on_each_member's_sign": {"agree": 4, "disagree": 0}, "on_each_pair's_order": {"agree": 5, "disagree": 0, "too_close_to_tell": 1}, "mean_difference": 0.1, "mean_absolute_difference_as_percent_of_the_mean_size": 6.8, "mean_absolute_difference_in_changes_between_members_as_percent_of_their_mean_size": 21.2}, "r²SCAN-D4 against ωB97M-V": {"on_each_member's_sign": {"agree": 4, "disagree": 0}, "on_each_pair's_order": {"agree": 5, "disagree": 0, "too_close_to_tell": 1}, "mean_difference": 0.0075, "mean_absolute_difference_as_percent_of_the_mean_size": 4.9, "mean_absolute_difference_in_changes_between_members_as_percent_of_their_mean_size": 24.6}, "B2GP-PLYP-D3(BJ) against ωB97M-V": {"on_each_member's_sign": {"agree": 4, "disagree": 0}, "on_each_pair's_order": {"agree": 6, "disagree": 0}, "mean_difference": 0.135, "mean_absolute_difference_as_percent_of_the_mean_size": 9.2, "mean_absolute_difference_in_changes_between_members_as_percent_of_their_mean_size": 6.8}, "CCSD(T) against ωB97M-V": {"on_each_member's_sign": {"agree": 4, "disagree": 0}, "on_each_pair's_order": {"agree": 5, "disagree": 0, "too_close_to_tell": 1}, "mean_difference": -0.0625, "mean_absolute_difference_as_percent_of_the_mean_size": 4.2, "mean_absolute_difference_in_changes_between_members_as_percent_of_their_mean_size": 11.7}}}]}